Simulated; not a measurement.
{"formula": "CsHoZnTe3", "space_group": "Cmcm", "property": "relaxed structure and ground state", "method": {"name": "PBE", "program": "our DFT code", "in_general": "The crystal is relaxed with density functional theory in our DFT code, a plane-wave PAW code, using PBE, a GGA functional, with spin. DFT starts from a learned potential's guess (PET-MAD or PET-OMat) where that lies near the starting structure, and from the starting structure too where the guess goes far. A few collinear magnetic orders are tried wherever a moment survives, and the relaxation keeps the starting symmetry unless such an order lowers it. All this is at 0 K, for perfectly ordered crystals, without zero-point energy, spin–orbit coupling, a Hubbard U or long-range dispersion forces.", "caveats": ["Holding 4f in the core can leave false steps in formation energy against La and Lu, which keep it in the valence. We haven't measured them in PBE. A frozen 4f shell overstates the lanthanides' contraction. In our r²SCAN tests against measured cells, insulators' volumes were typically 2% too large with Pr or Nd and 1 to 2% too small with Dy to Tm, against 0.5% too large with Y, La or Lu.", "Spin–orbit coupling, which is left out, may narrow this gap. In our tests on 257 tellurides, pooled over methods from PBE and r²SCAN to hybrids and G₀W₀, it took 0.2 eV off the gap in the median, and up to 0.6.", "Our PAW files hold the 4f electrons of Ho in the core, as those of a trivalent ion, so its 4f moments and levels are left out unless a method treats that shell by name."]}, "notes": ["Ho is calculated as trivalent, with its 4f electrons held in the core, so their moment and levels are left out. Its PAW file is pslibrary's, regenerated by Quantum ESPRESSO 7.5's atomic code with an added f projector that was set by agreement with VASP.", "Holding 4f in the core can leave false steps in formation energy against La and Lu, which keep it in the valence. We haven't measured them in PBE. A frozen 4f shell overstates the lanthanides' contraction. In our r²SCAN tests against measured cells, insulators' volumes were typically 2% too large with Pr or Nd and 1 to 2% too small with Dy to Tm, against 0.5% too large with Y, La or Lu."], "values": {"volume_Å3_per_atom": 37.39, "density_g_per_cm3": 5.52, "formation_energy_eV_per_atom": -1.104, "band_gap_eV": 1.4, "least_direct_gap_eV": 1.4, "magnetic_order_without_4f_moments": "none"}, "structure": {"cell": {"a": 4.424, "b": 17.343, "c": 11.696}, "sites": [["Cs", "4c", 0, 0.2519, 0.25], ["Ho", "4a", 0, 0, 0], ["Zn", "4c", 0, 0.5354, 0.25], ["Te", "4c", 0, 0.9398, 0.25], ["Te", "8f", 0, 0.3823, 0.5582]], "relaxed_in": "PBE", "starting_structure": "a measured one from the Crystallography Open Database", "before_relaxation": {"space_group": "Cmcm", "cell": {"a": 4.376, "b": 16.721, "c": 11.582}, "sites": [["Cs", "4c", 0, 0.2555, 0.25], ["Ho", "4a", 0, 0, 0], ["Zn", "4c", 0, 0.5397, 0.25], ["Te", "4c", 0, 0.9411, 0.25], ["Te", "8f", 0, 0.3776, 0.556]]}}, "measured": ["Measured at 153 K: a = 4.376 Å, b = 16.721 Å and c = 11.582 Å (Yao et al., Inorganic Chemistry, 2004; COD 4312035). The relaxed volume is 5.9% larger. In the measured cell, the relaxed fractional coordinates put every atom within 0.09 Å of its measured place."], "notes_on_the_results": {"notes": ["Relaxed CsHoZnTe₃: space group Cmcm, 12 atoms in the primitive cell, 37.39 Å³ per atom, 5.52 g/cm³", "Neighbours: Cs has 8 Te (4 at 3.92, 2 at 3.94 and 2 at 4.26 Å). Ho has 6 Te (4 at 3.09 and 2 at 3.10 Å) [HoTe₆ octahedron]. Zn has 4 Te (2 at 2.66 and 2 at 2.76 Å) [ZnTe₄ tetrahedron, angles 106 to 115°]. Te1 has 2 Zn at 2.76 Å (106° apart), 2 Ho at 3.10 Å and 2 Cs at 3.94 Å. Te2 has 1 Zn at 2.66 Å, 2 Ho at 3.09 Å and 3 Cs (2 at 3.92 and 1 at 4.26 Å). The shortest Ho–Zn distance is 3.72 Å.", "Formation energy: −1.104 eV per atom, from bcc Cs (space group Im-3m), hcp Ho (space group P6_3/mmc), hcp Zn (space group P6_3/mmc) and trigonal Te (space group P3_121).", "Magnetism: no moments survive from a start with parallel spins. Ho's 4f moment is left out, since its 4f electrons are held in the core.", "Band gap (PBE): 1.40 eV, direct, at Γ. Spin–orbit coupling, which is left out, may narrow this gap. In our tests on 257 tellurides, pooled over methods from PBE and r²SCAN to hybrids and G₀W₀, it took 0.2 eV off the gap in the median, and up to 0.6."]}, "run_times": {"this_calculation": ["Our DFT code, PBE single point (12 atoms, 24 k-points, spin-polarised): 19 s on 4 vCPUs (AMD EPYC).", "Our DFT code, PBE relaxation (12 atoms, 24 k-points, 8 steps): 48 s on 4 vCPUs (AMD EPYC).", "Our DFT code, PBE relaxation (12 atoms, 120 k-points, 3 steps): 12 s on 16 vCPUs (AMD EPYC).", "Our DFT code, PBE single point with band energies, 2 runs (12 atoms, 24 k-points): 14 s (bands at 4 k-points) and 28 s (bands at 48 k-points) on 4 vCPUs (AMD EPYC).", "Together these used 10 vCPU-minutes."]}}